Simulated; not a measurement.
{"formula": "Sc6PtTe2", "space_group": "P-62m", "property": "magnetic moments under pressure", "method": {"name": "r²SCAN, from cells of slightly less and more volume with the shape and atoms relaxed, at 0 K", "program": "dft", "known_error": "In our tests of r²SCAN on three strongly magnetic metals, the net moment's fall with pressure was within 12% of the measured one in two of them, but three times too small in YFe₂, and in 29 crystals whose d ln m/d ln V was 1 or more, another meta-GGA found no magnetic order in half, and typically differed by a factor of two in the rest."}, "notes": ["The values leave out spin–orbit coupling."], "caution": "Some of these results are doubtful; see the notes after them.", "structure": {"cell": {"a": 7.791, "c": 3.806}, "sites": [["Sc", "3f", 0.3921, 0, 0], ["Sc", "3g", 0.7548, 0, 0.5], ["Pt", "1a", 0, 0, 0], ["Te", "2d", "1/3", "2/3", 0.5]], "relaxed_in": "r²SCAN", "starting_structure": "a calculated one from the Alexandria database"}, "values": {"log_moment_slope_with_log_volume": 1.75, "hydrostatic_bulk_modulus_GPa": 79.8}, "ground_state": {"method": "r²SCAN", "program": "dft", "energy_above_hull_meV_per_atom": 15, "magnetic_order": "ferromagnetic", "kind_of_order_is_decided_in_this_method": false}, "notes_on_the_results": {"notes": ["With 2% less and more volume (steps of 0.02 in ln V), and the shape and atoms relaxed, in the same magnetic order, the pressure changes by +1.67 and −1.52 GPa, which is a bulk modulus of 79.8 GPa. Each 1% of volume changes a by 0.30% and c by 0.40%.", "The integral of the spin density's size, which is 0.07 μB per atom, changes by −2.89% when squeezed and by +4.09% when stretched, so d ln m/d ln V is 1.75. The net moment changes by −0.021 and +0.031 μB per formula unit.", "Its elastic constants didn't settle whether the structure is mechanically stable, and these results are for it with its symmetry kept.", "The remaining notes are on the crystal's structure and ground state.", "The crystal lies 15 meV per atom above another structure of this formula, one built by analogy with a form of Sc₆PdTe₂, in space group Pnma.", "The magnetic order is undecided, since the lowest states are too close to rank with confidence. DFT often gives a metal weak moments that the real one lacks, so this one's may not be real."]}, "run_times": {"this_property": ["r²SCAN relaxation in a fixed cell, 5 runs (9 atoms, 637 k-points, spin-polarised): from 35 s (1 step) to 2.3 min (4 steps) on 16 vCPUs, summing to 5.4 min."]}}